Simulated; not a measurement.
{"formula": "C12H13FO4", "space_group": "P2_1", "property": "band gap", "method": {"name": "HSE06, without phonons or spin–orbit coupling, but for the values that name the coupling", "program": "dft", "known_error": "In our tests on crystals of molecules or rare-gas atoms, HSE06's gap was 2 to 4.6 eV narrower than our G₀W₀'s and 3.8 narrower than one measured band gap, though 0.3 above one edge of absorption."}, "notes": ["Coordinates of k are in the reciprocal axes of the conventional cell."], "values": {"band_gap_eV": 4.5, "gap_type": "indirect", "valence_top_at": "zone-boundary point k = (0.5, 0, 0)", "conduction_bottom_at": "zone-boundary point k = (0, 0, 0.5)", "least_direct_gap_eV": 4.54, "least_direct_gap_at": "zone-boundary point k = (0.5, 0, 0)", "band_gap_with_spin_orbit_eV": 4.5}, "structure": {"cell": {"a": 4.92, "b": 10.315, "c": 10.845, "beta": 102.5}, "sites": [["C", "2a", 0.014, 0, 0.4333], ["C", "2a", 0.0368, 0.3051, 0.9617], ["C", "2a", 0.0542, 0.5895, 0.7873], ["C", "2a", 0.1126, 0.7023, 0.9808], ["C", "2a", 0.1566, 0.6022, 0.5198], ["C", "2a", 0.155, 0.0539, 0.3336], ["C", "2a", 0.2846, 0.4482, 0.3602], ["C", "2a", 0.2974, 0.5711, 0.4158], ["C", "2a", 0.4293, 0.4228, 0.2662], ["C", "2a", 0.4538, 0.669, 0.3748], ["C", "2a", 0.4035, 0.1457, 0.7198], ["C", "2a", 0.4186, 0.0224, 0.7718], ["H", "2a", -0.0577, 0.8938, -0.0175], ["H", "2a", -0.0813, 0.3275, 0.8668], ["H", "2a", 0.12, 0.4181, 0.6045], ["H", "2a", 0.1416, 0.6133, 0.0366], ["H", "2a", 0.1713, 0.9602, 0.5109], ["H", "2a", 0.1616, 0.3714, 0.3895], ["H", "2a", 0.2442, 0.2724, -0.0447], ["H", "2a", 0.2727, 0.1416, 0.3685], ["H", "2a", 0.3154, 0.7347, 0.9677], ["H", "2a", 0.2819, 0.2205, 0.7529], ["H", "2a", 0.4254, 0.328, 0.2232], ["H", "2a", 0.4587, 0.7643, 0.417], ["H", "2a", 0.461, 0.9946, 0.2556], ["O", "2a", 0.0575, 0.1708, 0.1429], ["O", "2a", 0.1802, 0.7101, 0.5687], ["O", "2a", 0.2868, 0.5443, 0.8219], ["O", "2a", 0.3332, 0.9567, 0.3036], ["F", "2a", 0.2806, 0.9986, 0.8639]], "relaxed_in": "r²SCAN+rVV10", "starting_structure": "a measured one from the Crystallography Open Database"}, "ground_state": {"method": "r²SCAN+rVV10", "program": "dft", "energy_above_hull_meV_per_atom": 211, "band_gap_eV": 3.51, "magnetic_order": "none"}, "notes_on_the_results": {"notes": ["Spin–orbit coupling doesn't change the gap in r²SCAN on this structure, and so is taken not to change HSE06's.", "The remaining notes are on the crystal's structure and ground state.", "Its volume ends 11% smaller than in the measured structure from which it began. The calculation leaves out thermal and zero-point expansion."]}, "run_times": {"this_property": ["HSE06 single point with band energies (60 atoms, 12 k-points, bands at 9 k-points): 66 s on 16 vCPUs (Intel Xeon).", "r²SCAN single point, 2 runs (60 atoms): 14 s (20 k-points) and 24 s (72 k-points) on 16 vCPUs (Intel Xeon).", "r²SCAN single point with band energies, 2 runs (60 atoms, 20 k-points): 12 s (bands at 22 k-points) and 47 s (bands at 66 k-points) on 16 vCPUs.", "r²SCAN+SOC single point with band energies (60 atoms, 20 k-points, with a search for the band edges over many further k-points): 7.1 min on 16 vCPUs (Intel Xeon).", "Together these used 2.6 vCPU-hours.", "Of these, the runs added for a study of the band edges with spin–orbit coupling (methods run: r²SCAN, r²SCAN+SOC) used 2.3 vCPU-hours.", "A calculation may also rest on runs that weren't added for it."]}}